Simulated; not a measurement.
{"molecule": "AsF4", "what": "The cross section and rate for the ionisation of arsenic tetrafluoride by electrons, with its polarisability, in the gas", "formula": "AsF4", "about": "Each species is calculated as one molecule in vacuum, in its lowest form found. Molecules are chosen to fill series, and some have never been made.", "series": ["The ions of MF4, in the gas", "The ions of AsFₙ, in the gas"], "method": {"structure": "The lowest form found of the neutral, a doublet, from starts that the learned potential OrbMol-v2 proposed. It was relaxed in ωB97X-D3(BJ), in PySCF.", "cross_section": "The binary-encounter-Bethe (BEB) model of Kim and Rudd (Phys. Rev. A 50, 3954), a formula with no fitted constant, on the binding and kinetic energies of Hartree–Fock orbitals from PySCF 2.15.1. Those are in def2-TZVP. The level with the largest share (95%) of the orbital that ωB97X-D3(BJ)'s ion lacks is moved to ωB97M-V's vertical ionisation energy, as is any that lies above that, and the others keep Hartree–Fock's energies, which are often too deep. The rates depend strongly on those levels, so they're rougher than the peak. It's the total over all the ions that a collision gives, but leaves out excitation followed by autoionisation. Orbitals of like energies are listed together. Atoms beyond Ne have that basis uncontracted, and SBKJC core potentials, after Huo and Kim (Chem. Phys. Lett. 319, 576). Ionisation from those cores is left out.", "on_G₀W₀'s_levels": "The same sum, on ωB97X-D3(BJ)'s orbitals in that basis, with their binding energies from PySCF's G₀W₀ (density-fitted, by analytic continuation), and with no level moved. Each estimates a band of the photoelectron spectrum, without spin–orbit coupling, though beyond about 20 eV a real band often breaks up into satellites. Levels that DFT puts deeper than 40 eV only keep DFT's energies, and are marked so. A level's make-up is Löwdin's, in the free atoms' orbitals. Each spin has levels of its own, which only roughly stand for the ion's multiplets.", "dipole_and_polarisability": "ωB97M-V without its VV10 term, in PySCF, with all electrons in x2c-TZVPPall and diffuse functions. The polarisability is the electronic part alone, from the dipole in small static fields."}, "checks_against_measurements": ["On 13 measured peak cross sections of main-group molecules (etchants, CO2 and halides of Si, Ga, Ge and Sn), BEB on Hartree–Fock's levels is off by a mean of 1.54 Å² (20.6%), and it misses the limits that were set beforehand (20% in values, 50% in their differences, and 85% of those with the right sign). Its mean signed error is -9.8%, and its largest is 3.71 Å². Its differences between related molecules are 38% off, and 10 of the 11 that are clearly not zero have the right sign. On those 13, BEB on G₀W₀'s levels is off by 22.7%, and misses the limits too. On 7 more (alcohols, oxides of nitrogen and C2H2), which are too few to judge, the two are off by 12.5% and 20.6%, or 16.1% and 19.5% with a rough value for SiMe4.", "The rates, and the cross sections away from the peak, aren't checked.", "On 240 measured photoelectron bands up to 20 eV, of 50 small closed-shell molecules with no metal (matched in order), G₀W₀ is off by a mean of 0.24 eV (1.6%) and at most 1.0 eV, which passes the limit of 3% that was set beforehand. On 58 measured first bands of closed shells, many with heavy atoms, G₀W₀ is off by a mean of 0.15 eV (1.3%) and at most 0.5 eV, which passes the limit of 3% that was set beforehand. Radicals' aren't checked.", "On 16 measured polarisabilities (of hydrides, halides, three metallocenes and OsO4), ωB97M-V is off by a mean of 0.31 Å³ (3.6%), which passes the limit of 6% that was set beforehand, as do its trends. It had no case like this one, so this counts as unchecked."], "vertical_ionisation_energy_eV": {"ωB97M-V": 11.67, "PBE0-D3(BJ)": 11.69, "r²SCAN-D4": 11.56, "B2GP-PLYP-D3(BJ)": 11.6, "CCSD(T)": 11.45}, "Hartree–Fock_orbitals_[binding_eV,kinetic_eV,electrons]": [[13.2, 57.0, 1, "moved to the ionisation energy"], [17.8, 77.5, 2], [18.1, 88.7, 5], [18.6, 85.6, 5], [19.7, 81.7, 4], [20.1, 73.4, 1], [20.9, 71.7, 3], [21.2, 73.0, 1], [21.9, 75.0, 1], [24.7, 58.7, 1], [25.9, 54.9, 1], [43.0, 103.3, 2], [44.3, 105.7, 4], [45.3, 94.8, 2], [716.7, 1013.4, 8]], "BEB_cross_section_Å²": {"12 eV": 0.01, "15 eV": 0.108, "20 eV": 0.438, "30 eV": 2.3, "50 eV": 4.57, "70 eV": 5.62, "100 eV": 6.17, "200 eV": 5.8, "500 eV": 3.9, "1000 eV": 2.5}, "its_peak": {"eV": 120, "Å²": 6.23}, "BEB_rate_coefficient_for_Maxwellian_electrons_m³_per_s": {"kT = 2 eV": {"value": 1.7e-17, "with_the_methods'_highest_and_lowest_ionisation_energies": [1.6e-17, 1.9e-17]}, "kT = 3 eV": {"value": 2.2e-16, "with_the_methods'_highest_and_lowest_ionisation_energies": [2.2e-16, 2.3e-16]}, "kT = 5 eV": {"value": 2.5e-15, "with_the_methods'_highest_and_lowest_ionisation_energies": [2.5e-15, 2.5e-15]}, "kT = 10 eV": {"value": 2.2e-14, "with_the_methods'_highest_and_lowest_ionisation_energies": [2.2e-14, 2.2e-14]}}, "on_G₀W₀'s_levels": {"G₀W₀_levels_[binding_eV,kinetic_eV,electrons,make-up]": [[11.7, 66.7, 1, "47% F 2p, 30% As 4s"], [15.7, 90.4, 5, "100% F 2p"], [16.1, 85.7, 4, "98% F 2p"], [16.4, 86.0, 3, "98% F 2p"], [17.1, 81.6, 4, "99% F 2p"], [18.0, 68.4, 1, "80% F 2p"], [18.8, 71.4, 4, "81% F 2p"], [19.2, 73.5, 1, "82% F 2p"], [22.6, 58.9, 1, "53% F 2p, 31% As 4s"], [23.1, 56.0, 1, "48% F 2p, 35% As 4s"], [37.1, 106.1, 3, "92% F 2s"], [38.0, 105.2, 3, "88% F 2s"], [39.1, 91.5, 2, "79% F 2s"], [674.8, 1012.9, 8, "100% F 1s", "DFT's"]], "BEB_cross_section_Å²": {"12 eV": 0.00696, "15 eV": 0.0934, "20 eV": 0.968, "30 eV": 3.28, "50 eV": 5.86, "70 eV": 6.97, "100 eV": 7.49, "200 eV": 6.88, "500 eV": 4.55, "1000 eV": 2.89}, "its_peak": {"eV": 112, "Å²": 7.52}, "BEB_rate_coefficient_for_Maxwellian_electrons_m³_per_s": {"kT = 2 eV": 2.3e-17, "kT = 3 eV": 3.4e-16, "kT = 5 eV": 3.9e-15, "kT = 10 eV": 3.1e-14}, "agreement": "Its first level, at 11.74 eV, is 1% above ωB97M-V's vertical ionisation energy. Its peak is 21% above that on Hartree–Fock's levels, and its rate at kT = 3 eV is 59% above theirs."}, "in_ωB97M-V": {"dipole_moment_D": 1.4, "mean_polarisability_Å³": 4.98}, "atoms_in_ωB97X-D3(BJ)_Å": "As 0.000 0.000 0.000; F 1.353 0.192 -1.110; F -1.126 0.781 -0.992; F -1.198 -0.664 1.106; F 0.467 1.262 1.025", "run_times": ["ωB97X-D3(BJ) relaxations of a neutral species, with its vibrations, and its single points in four functionals and with spin–orbit coupling, and its ions at that structure, its Hartree–Fock orbitals and its dipole in small fields, in PySCF (5 atoms): 527 s on 4 vCPUs (AMD EPYC).", "ωB97X-D3(BJ) single points of a neutral and its cation, with the neutral's Hartree–Fock orbitals and G0W0 levels, in PySCF (5 atoms): 75 s on 4 vCPUs (AMD EPYC)."]}